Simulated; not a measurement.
{"formula": "C9H19O4PSi", "space_group": "P2_1", "property": "band gap", "method": {"name": "HSE06, without phonons or spin–orbit coupling, but for the values that name the coupling", "program": "dft", "known_error": "In our tests on crystals of molecules or rare-gas atoms, HSE06's gap was 2 to 4.6 eV narrower than our G₀W₀'s and 3.8 narrower than one measured band gap, though 0.3 above one edge of absorption."}, "notes": ["HSE06's band edges were sought on its k-mesh, at points where the ground state's bands lie at or near their edges, and where its own levels pointed to a narrower gap. So a place that symmetry doesn't fix is usually taken from those bands, and is only rough.", "Coordinates of k are in the reciprocal axes of the conventional cell."], "structure": {"cell": {"a": 9.07, "b": 7.32, "c": 9.693, "beta": 102.45}, "sites": [["H", "2a", 0.0293, 0, 0.1059], ["H", "2a", -0.0247, 0.709, 0.4032], ["H", "2a", -0.0048, 0.4681, 0.3949], ["H", "2a", 0.0404, 0.5824, 0.5602], ["H", "2a", 0.0643, 0.8938, 0.8695], ["H", "2a", 0.09, 0.4433, 0.779], ["H", "2a", 0.1046, 0.3242, 0.9394], ["H", "2a", 0.2121, 0.851, 0.7808], ["H", "2a", 0.2502, 0.9663, 0.9455], ["H", "2a", 0.2547, 0.2551, 0.1723], ["H", "2a", 0.3033, 0.045, 0.2668], ["H", "2a", 0.3032, 0.0821, 0.6372], ["H", "2a", 0.2979, 0.1959, 0.7989], ["H", "2a", 0.3592, 0.8165, 0.5034], ["H", "2a", 0.4351, 0.2288, 0.2896], ["H", "2a", 0.4275, 0.521, 0.8589], ["H", "2a", 0.4569, 0.4406, 0.0358], ["H", "2a", 0.464, 0.208, 0.7273], ["H", "2a", 0.5036, 0.6668, 1.0022], ["Si", "2a", 0.2267, 0.6327, 0.9742], ["C", "2a", 0.043, 0.5921, 0.4486], ["C", "2a", 0.0854, 0.4589, 0.8901], ["C", "2a", 0.1835, 0.8575, 0.8847], ["C", "2a", 0.2055, 0.6227, 0.4338], ["C", "2a", 0.2124, 0.6482, 0.2856], ["C", "2a", 0.219, 0.6506, 0.1617], ["C", "2a", 0.3158, 0.1929, 0.2704], ["C", "2a", 0.341, 0.2011, 0.7028], ["C", "2a", 0.4221, 0.558, 0.967], ["P", "2a", 0.3222, 0.4169, 0.4867], ["O", "2a", 0.2502, 0.257, 0.3843], ["O", "2a", 0.2636, 0.7708, 0.523], ["O", "2a", 0.2779, 0.3654, 0.6303], ["O", "2a", 0.4849, 0.4481, 0.4945]], "relaxed_in": "r²SCAN+rVV10", "starting_structure": "a measured one from the Crystallography Open Database"}, "values": {"band_gap_eV": 6.13, "gap_type": "indirect", "valence_top_at": "zone-boundary point k = (0.5, 0, 0)", "conduction_bottom_at": "zone-boundary point k = (0, 0.5, 0.5)", "least_direct_gap_eV": 6.22, "least_direct_gap_at": "near k = (0.13, 0.39, −0.52)", "band_gap_with_spin_orbit_eV": 6.13}, "ground_state": {"method": "r²SCAN+rVV10", "program": "dft", "energy_above_hull_meV_per_atom": 270, "band_gap_eV": 5.08, "magnetic_order": "none"}, "notes_on_the_results": {"notes": ["Spin–orbit coupling doesn't change the gap in r²SCAN on this structure, and so is taken not to change HSE06's.", "The remaining notes are on the crystal's structure and ground state.", "Its volume ends 7% smaller than in the measured structure from which it began. The calculation leaves out thermal and zero-point expansion."]}, "run_times": {"this_property": ["HSE06 single point with band energies (68 atoms, 12 k-points, bands at 7 k-points): 33 s on 16 vCPUs (AMD EPYC).", "r²SCAN single point, 2 runs (68 atoms): 13 s (18 k-points) and 28 s (60 k-points) on 16 vCPUs.", "r²SCAN single point with band energies, 3 runs (68 atoms, 18 k-points): from 12 s (bands at 11 k-points) to 53 s (bands at 42 k-points) on 16 vCPUs, summing to 92 s.", "r²SCAN+SOC single point with band energies (68 atoms, 18 k-points, with a search for the band edges over many further k-points): 6.8 min on 16 vCPUs (Intel Xeon).", "Together these used 2.5 vCPU-hours.", "Of these, the runs added for a study of the band edges with spin–orbit coupling (methods run: r²SCAN, r²SCAN+SOC) used 2.4 vCPU-hours.", "A calculation may also rest on runs that weren't added for it."]}}